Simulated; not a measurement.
{"formula": "HoTaO4", "space_group": "P2/c", "property": "electric field gradients and quadrupole couplings", "method": {"name": "r²SCAN", "program": "our DFT code", "known_error": "In our tests on 74 crystals, 83 quadrupole couplings of various elements lay typically 10% from the measured ones, and within 25% four times in five, though small ones can be far off."}, "notes": ["The gradients are for atoms at rest. Vzz is the tensor's principal value of largest size. A coupling is the size of eQVzz/h, for the isotope's tabulated quadrupole moment Q (Stone, IAEA, INDC(NDS)-0833, 2021). A site's number counts its element's sites in the structure's order.", "Spin–orbit coupling is left out, which can move the gradients at and beside Ta. In our tests it moved some heavy elements' by next to nothing, and Bi's in Bi₂Se₃ by over half.", "Any hyperfine field from the 4f moments of Ho is left out.", "The remaining notes are on the crystal's structure and ground state.", "Ho is calculated as trivalent, with its 4f electrons held in the core, so their moment and levels are left out. Its PAW file is pslibrary's, regenerated with an added f projector that was set by agreement with VASP.", "The gap in r²SCAN is usually too narrow, but the 4f levels that are left out, above all Pr's and Tb's, can really lie inside a wide gap, and make the real one narrower still.", "The ground state's values with spin–orbit coupling are our DFT code's without it, plus the changes that VASP finds in r²SCAN, since our DFT code can't add it with our PAW files that hold 4f electrons in the core."], "caution": "Some of these results are doubtful; see the notes after them.", "values": {"sites": {"Ho": {"Vzz_1e21_V_per_m2": null}, "Ta": {"Vzz_1e21_V_per_m2": -30.2, "asymmetry": 0.21, "isotope": "181Ta", "quadrupole_coupling_size_MHz": 2318, "highest_NQR_line_MHz": 495}, "O1": {"Vzz_1e21_V_per_m2": 0.96, "asymmetry": 0.98, "isotope": "17O", "quadrupole_coupling_size_MHz": 0.594, "highest_NQR_line_MHz": 0.158}, "O2": {"Vzz_1e21_V_per_m2": 1.64, "asymmetry": 0.93, "Vzz_axis": "at 32° to its shortest bond (to Ta)", "isotope": "17O", "quadrupole_coupling_size_MHz": 1.02, "highest_NQR_line_MHz": 0.272}}}, "structure": {"cell": {"a": 5.092, "b": 5.421, "c": 5.284, "beta": 96.42}, "sites": [["Ho", "2e", 0, 0.2347, 0.25], ["Ta", "2f", 0.5, 0.6968, 0.25], ["O", "4g", 0.2502, 0.0811, 0.5975], ["O", "4g", 0.2663, 0.4378, 0.9907]], "relaxed_in": "r²SCAN", "starting_structure": "a calculated one from the Materials Project"}, "ground_state": {"method": "r²SCAN", "program": "our DFT code", "energy_above_hull_meV_per_atom": 0, "magnetic_order_without_4f_moments": "none"}, "notes_on_the_results": {"notes": ["In 10²¹ V/m², Vzz comes out as −8.96 (asymmetry 0.36) at Ho. That isn't given as a value, since the 4f electrons are frozen as a round shell, which leaves out their own gradient.", "By Löwdin's projections, O1's p orbital along the axis of Vzz holds 1.64 electrons, and the two across it 1.65 each on average; O2's p orbital along the axis of Vzz holds 1.63 electrons, and the two across it 1.68 each on average. These counts move charge from anions to cations, so they compare only between sites with like neighbours, and to about 0.03 electron. In our tests an imbalance of under 0.2 electron followed the gradient poorly.", "Where the asymmetry is near 1, Vzz's sign and axis say little."]}, "run_times": {"this_property": ["Our DFT code, r²SCAN single point with electric field gradients (12 atoms, 280 k-points): 18 s on 4 vCPUs (AMD EPYC).", "Our DFT code, r²SCAN single point (12 atoms, 280 k-points): 23 s on 4 vCPUs (AMD EPYC).", "Together these used 2.7 vCPU-minutes."]}}